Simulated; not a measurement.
{"formula": "Fe7Co", "space_group": "Immm", "property": "surface energy and work function", "of": {"face": "(0 1 3)", "terminations": ["Fe, with Fe at 0.39 Å, Fe at 0.80 Å and Co at 1.19 Å beneath it as cut", "Fe, with Fe at 0.42 Å, Fe at 0.81 Å, Fe at 1.22 Å and Co at 1.62 Å beneath it as cut"]}, "method": {"name": "r²SCAN on a slab", "program": "dft", "known_error": "In our r²SCAN tests on four faces of Fe and Ni, work functions were 0.25 to 1.0 eV too low, and Fe's mean surface energy matched measurement; other magnets' are untested."}, "notes": ["The slab was started in the crystal's magnetic order, and no other was tried at the face.", "The surface stress is rough: in our test on one face of a metal, it went from 0.8 to 1.9 N/m with the mesh and the thickness.", "The moments are sizes, for each element's outermost atoms, however deep those lie. Each is within a sphere whose radius is about 0.4 of its atom's shortest bond, so a change in that bond at the face changes the value by that alone.", "The cut breaks 62.7 Fe–Fe (2.47 to 2.88 Å) and 13.9 Fe–Co (2.47 to 2.86 Å) bonds per nm², for the two new faces together.", "The slab's two sides differ, so its energy and stress are their means, and any pair of numbers is in the order of the terminations.", "The slab is bare and stoichiometric. A learned potential (PET-OMat) chose its cut and starting positions, from which r²SCAN relaxed it, with its middle held. A reconstruction may have been missed, and no other thickness was tried.", "The remaining notes are on the crystal's structure and ground state.", "r²SCAN puts the magnetic metals Cr, Fe and Co too low in energy beside many of their compounds, so one that has been made can seem unstable, most of all where that element is among its competing phases.", "r²SCAN can give a metal moments that are too large, or that the real one lacks, and can choose the wrong order."], "structure": {"cell": {"a": 2.846, "b": 4.043, "c": 16.128}, "sites": [["Fe", "2a", 0, 0, 0], ["Fe", "4i", 0, 0, 0.2501], ["Fe", "4j", 0.5, 0, 0.1258], ["Fe", "4j", 0.5, 0, 0.3768], ["Co", "2c", 0.5, 0.5, 0]], "relaxed_in": "r²SCAN", "starting_structure": "a calculated one from the Alexandria database", "slab": {"atoms": 32, "thickness_A": 12.9, "surface_cell": {"a": 2.85, "b": 10.19, "gamma": 82.0}}}, "values": {"mean_surface_energy_J_per_m2": 2.57, "work_function_eV": [3.81, 3.83], "mean_tensile_surface_stress_averaged_over_directions_N_per_m": 2.1, "outer_atoms_move_out_from_slab_middle_A": [{"Fe": -0.11}, {"Fe": -0.11}], "moment_within_spheres_of_topmost_atoms_μB": [{"Fe": 3.13, "Co": 1.97}, {"Fe": 3.15, "Co": 1.92}], "their_moment_within_spheres_in_the_crystal_μB": [{"Fe": 2.83, "Co": 1.91}, {"Fe": 2.9, "Co": 1.91}]}, "ground_state": {"method": "r²SCAN", "program": "dft", "energy_above_hull_meV_per_atom": 3, "magnetic_order": "ferromagnetic"}, "notes_on_the_results": {"notes": ["Another cut of this face gives 2.57 J/m²."]}, "run_times": {"this_property": ["The learned potential PET-OMat, first guess at the structure, which DFT may not use (8 atoms): 13 s on 4 vCPUs (AMD EPYC).", "The learned potential PET-OMat, screening and relaxations of candidate slabs, 3 runs (at most 96 atoms): from 60 s (1 face) to 2.6 min (14 faces) on 16 vCPUs, summing to 4.7 min.", "r²SCAN relaxation in a fixed cell, 7 runs (spin-polarised, cell with vacuum): from 50 s (16 atoms, 117 k-points, 5 steps) to 4.6 min (64 atoms, 26 k-points, 5 steps) on 16 vCPUs (AMD EPYC), summing to 19 min.", "r²SCAN single point, 12 runs (spin-polarised): from 57 s (8 atoms, 2,394 k-points) to 5.8 min (48 atoms, 76 k-points, cell with vacuum) on 16 vCPUs (AMD EPYC), summing to 28 min.", "Together these used 14 vCPU-hours.", "These runs were for 7 cuts of its faces together."]}}